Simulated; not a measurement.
{"formula": "Rb4BeSb2", "space_group": "R-3m", "property": "spin–orbit splittings at the band edges", "method": {"name": "r²SCAN with spin–orbit coupling", "program": "dft", "known_error": "In our tests on 11 semiconductors with no atom heavier than tellurium, r²SCAN's split-off energies were typically 5% under the measured ones (in Carrier and Wei, arXiv:cond-mat/0403409), while its gaps are usually too narrow, and its spin splittings have had only one test against measurement (Sakano et al., arXiv:1205.3005)."}, "notes": ["The bands, and so the gap, were made self-consistent with spin–orbit coupling, with no atom moved.", "The crystal has an inversion, which with time reversal keeps every level twofold, so no band's spins are split.", "The remaining notes are on the crystal's structure and ground state.", "The gap in r²SCAN+rVV10 is typically 20 to 30% too narrow, by our tests."], "structure": {"cell": {"a": 6.128, "c": 28.502}, "sites": [["Rb", "6c", 0, 0, 0.208], ["Rb", "6c", 0, 0, 0.3686], ["Be", "3a", 0, 0, 0], ["Sb", "6c", 0, 0, 0.0796]], "relaxed_in": "r²SCAN+rVV10", "starting_structure": "a calculated one from the Open Quantum Materials Database"}, "values": {"r²SCAN_gap_without_the_coupling_eV": 1.41, "r²SCAN_gap_with_the_coupling_eV": 1.31, "valence_top_at": "Γ", "conduction_bottom_at": "Γ", "valence_spin_splitting_meV": 0, "valence_spin_splitting_coefficient_α_eV_Å": 0, "conduction_spin_splitting_meV": 0, "conduction_spin_splitting_coefficient_α_eV_Å": 0}, "ground_state": {"method": "r²SCAN+rVV10", "program": "dft", "energy_above_hull_meV_per_atom": 0, "magnetic_order": "none"}, "notes_on_the_results": {"notes": ["Without the coupling, neither edge is a threefold level that lies clear of the other bands, so no split-off energy is given."]}, "run_times": {"this_property": ["r²SCAN single point, 2 runs (7 atoms): 5 s (32 k-points) and 12 s (196 k-points) on 4 vCPUs.", "r²SCAN single point with band energies, 3 runs (7 atoms, 32 k-points): from 6 s (bands at 11 k-points) to 10 s (bands at 40 k-points) on 4 vCPUs (AMD EPYC), summing to 23 s.", "r²SCAN+SOC single point with band energies (7 atoms, 32 k-points, with a search for the band edges over many further k-points): 8 s on 16 vCPUs (AMD EPYC).", "Together these used 4.8 vCPU-minutes."]}}